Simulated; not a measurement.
{"formula": "La2Ti2O7", "space_group": "Fd-3m", "property": "large polarons", "method": {"name": "r²SCAN, by Fröhlich's model and Feynman's solution of it, from the band masses, the Born charges and the vibrations at Γ", "program": "dft", "known_error": "In our tests on six simple semiconductors and halides, the electrons' coupling lay within 20% of the value that follows from measurements in five (listed by Devreese, arXiv:cond-mat/0004497) and was half of it in CuCl (whose measured phonon we took from memory), and holes, edges of d or f bands and compounds of Pb, Bi or Po weren't tested."}, "notes": ["Masses are in electron masses, at the polar phonons' energy from each band edge, and α is the Fröhlich coupling. The model leaves out short-range forces, which can trap a carrier whatever its α.", "The remaining notes are on the crystal's structure and ground state.", "In a wide-gap oxide of Ti, V, Nb, Ta, Mo or W, the gap in r²SCAN is typically 0 to 15% below the measured edge of absorption, by our tests."], "caution": "Some of these results are doubtful; see the notes after them.", "values": {"electron_frohlich_coupling": null, "electron_polaron_binding_meV": null, "electron_polaron_mass_m_e": null, "hole_frohlich_coupling": null, "hole_polaron_binding_meV": null, "hole_polaron_mass_m_e": null, "mean_longitudinal_polar_phonon_meV": null}, "structure": {"origin_choice": 2, "cell": {"a": 10.428}, "sites": [["La", "16c", 0, 0, 0], ["Ti", "16d", 0.5, 0.5, 0.5], ["O", "8a", 0.125, 0.125, 0.125], ["O", "48f", 0.428, 0.125, 0.125]], "relaxed_in": "r²SCAN", "starting_structure": "a calculated one from the Open Quantum Materials Database"}, "ground_state": {"method": "r²SCAN", "program": "dft", "energy_above_hull_meV_per_atom": 62, "magnetic_order": "none"}, "notes_on_the_results": {"notes": ["A vibration at Γ is imaginary, at 100i cm⁻¹, so the crystal would distort. That vibration's kinetic energy is 76% Ti and 19% O.", "ε∞ is 5.59. What follows is for the undistorted crystal, and leaves out any vibration that stays imaginary with the long wave's own field. By the others, 1/ε∞ − 1/ε₀, as a mean over directions, is 0.193, which is over 1/ε∞, as it can be only in an unstable crystal. The longitudinal polar modes that screen most lie between 40 and 83 meV. Of all this, only ε∞ counts as a value.", "Electrons, at Γ: the conductivity mass is 1.1, and α uses ⟨√m⟩² = 1.1, over 2 bands. Summed over the polar modes, α is 3.03, and with a mean phonon of 65 meV the length √(ħ/2mω) is 7.4 Å. The polaron is bound by 206 meV, and its mass is 2.0. The bands' mixing, which is left out, would make the polaron heavier. None of these numbers for the electrons counts as a value, since the crystal would distort.", "Holes, at Γ: the conductivity mass is 0.99, and α uses ⟨√m⟩² = 0.87, over 3 bands. Summed over the polar modes, α is 2.72, and with a mean phonon of 65 meV the length √(ħ/2mω) is 8.2 Å. The polaron is bound by 184 meV, and its mass is 1.7. The bands' mixing, which is left out, would make the polaron heavier. By direction and band, the masses run from about 0.39 to 1.3 or more, so one mass stands for them only roughly. Another valley at X, 0.07 eV further from the gap, is left out. None of these numbers for the holes counts as a value, since the crystal would distort.", "The remaining notes are on the crystal's structure and ground state.", "The crystal lies 62 meV per atom above another structure of this formula, a measured one (COD 1001022) in space group P2_1."]}, "run_times": {"this_property": ["r²SCAN DFPT Γ-point phonons, permittivity and Born charges with their ground state (22 atoms, 3×3×3 k-mesh, further k-points of its own for the field's response): 36 s on 16 vCPUs (Intel Xeon).", "r²SCAN single point with band energies (22 atoms, 3×3×3 k-mesh, bands at 49 k-points): 15 s on 16 vCPUs (Intel Xeon).", "r²SCAN single point with band energies, 3 runs (22 atoms, 3×3×3 k-mesh, bands at 3 k-points): 9 to 11 s each on 4 vCPUs (Intel Xeon), summing to 30 s.", "Together these used 16 vCPU-minutes."]}}